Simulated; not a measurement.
{"formula": "K2ZnCoF6", "space_group": "Fm-3m", "property": "band gap", "method": {"name": "HSE06, without phonons or spin–orbit coupling", "program": "dft", "known_error": "In our tests on 44 magnetic insulators of 3d metals, HSE06 missed the measured gap, mostly an edge of absorption, by 0.7 eV on average, and was usually too wide."}, "notes": ["Whether the gap is direct is judged in the zone of the magnetic cell, which is twice as large as the crystal's primitive cell and folds its bands.", "Excitations within a partly filled d shell can absorb light far below this gap.", "The remaining notes are on the crystal's structure and ground state.", "r²SCAN+U can choose the wrong magnetic order, or give one to a crystal that really has none."], "values": {"band_gap_eV": 5.14, "gap_type": "indirect", "least_direct_gap_eV": 5.17, "sizes_of_the_largest_moments_within_atomic_spheres_μB": {"Co": 2.65}}, "structure": {"cell": {"a": 8.114}, "sites": [["K", "8c", 0.25, 0.25, 0.25], ["Zn", "4a", 0, 0, 0], ["Co", "4b", 0.5, 0.5, 0.5], ["F", "24e", 0.2491, 0, 0]], "relaxed_in": "r²SCAN+U (U = 2.3 eV on Co)", "starting_structure": "a calculated one from the Alexandria database"}, "ground_state": {"method": "r²SCAN+U", "program": "dft", "energy_above_hull_meV_per_atom": 2, "band_gap_eV": 3.95, "magnetic_order": "antiferromagnetic"}, "run_times": {"this_property": ["HSE06 single point with band energies (20 atoms, 24 k-points, bands at 4 k-points, spin-polarised): 71 s on 16 vCPUs (Intel Xeon)."]}}